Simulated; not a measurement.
{"formula": "Sr2Pd3AlGe4", "space_group": "P-4m2", "property": "orbital make-up of the electronic states", "method": {"name": "r²SCAN, with Löwdin's projections of the states", "program": "our DFT code", "known_error": "In our tests on 61 crystals, our DFT code and VASP agreed within 0.05 eV on a centre and 1 point on a share nine times in ten, but another choice of orbitals often changes a share by 10 to 60% of itself, and typically moves a centre by 0.1 eV, or by 0.3 for an early metal's d and 0.7 for a metal's p."}, "notes": ["Our DFT code projects the states on free atoms' orbitals, made orthogonal by Löwdin's method, and our own script averages over energy, so counts and shares are approximate.", "A shell's centre is the mean energy of the middle 80% of its filled states, over all its element's atoms, and its marks are the means around their 10% and 90% points. Its count includes its share of the bonds, so a formally empty shell has one too.", "Energies are from the Fermi level, and states are counted down to −12 eV, or −17 for Al 3p, Ge 4s and Ge 4p. A shell may have gaps between its marks, so its centre is a mean and needn't be a level. Weight in a distant band can pull a mark far out, and the centre too.", "Densities of states are of both spins, and are converged to about 5%, except beside narrow peaks and in dips. Those at the Fermi level are averaged over about 0.1 eV, so beside a steep edge they take in its tail.", "The rest of the states lies in shells that aren't named, such as most elements' outer s, or in no orbital, as between the atoms. Most metals' empty p shells aren't projected on, so their neighbours' counts and shares take in part of that weight.", "The empty d shell of Sr is projected on for the shares, and not for the counts.", "The d shell of Sr is wide enough to take in part of the neighbours' states, so its weight at the Fermi level can be too high."], "structure": {"cell": {"a": 4.3, "c": 10.765}, "sites": [["Sr", "2g", 0, 0.5, 0.2544], ["Pd", "1a", 0, 0, 0], ["Pd", "2g", 0, 0.5, 0.6258], ["Al", "1b", 0.5, 0.5, 0], ["Ge", "1c", 0.5, 0.5, 0.5], ["Ge", "1d", 0, 0, 0.5], ["Ge", "2g", 0, 0.5, 0.862]], "relaxed_in": "r²SCAN", "starting_structure": "a calculated one from the Alexandria database"}, "values": {"filled_shells": {"Pd 4d": {"electrons_per_atom": 9.3, "centre_eV": -3.46, "lower_mark_eV": -4.9, "upper_mark_eV": -1.8}, "Al 3p": {"electrons_per_atom": 2.1, "centre_eV": -4.07, "lower_mark_eV": -9.2, "upper_mark_eV": -0.9}, "Ge 4s": {"electrons_per_atom": 1.5, "centre_eV": -8.6, "lower_mark_eV": -10.4, "upper_mark_eV": -2.5}, "Ge 4p": {"electrons_per_atom": 3.1, "centre_eV": -2.98, "lower_mark_eV": -5.9, "upper_mark_eV": -0.5}}, "states_at_the_fermi_level_per_eV_per_atom": 0.41, "mean_states_per_eV_per_atom_in_ranges_from_the_fermi_level": {"−1.5 to 0 eV": 0.49, "−0.3 to 0 eV": 0.42, "0 to 0.3 eV": 0.37, "0 to 1.5 eV": 0.32}, "shares_at_the_fermi_level_percent": {"Ge 4p": 47, "Pd 4d": 20, "Sr 4d": 16, "Ge 4s": 6, "Al 3p": 3, "the rest": 7}, "states_at_the_fermi_level_per_eV_per_atom_of_its_element": {"Sr 4d": 0.33, "Pd 4d": 0.28, "Al 3p": 0.14, "Ge 4s": 0.059, "Ge 4p": 0.48}}, "ground_state": {"method": "r²SCAN", "program": "our DFT code", "energy_above_hull_meV_per_atom": 69, "magnetic_order": "none"}, "notes_on_the_results": {"notes": ["Within 1.5 eV of the Fermi level the density of states, per eV and atom and averaged over about 0.1 eV, is highest (0.58) at −0.70 eV. Within 1.5 eV of the Fermi level it is lowest (0.25) at the upper end of that range."]}, "run_times": {"this_property": ["Our DFT code, r²SCAN single point with density of states, 2 runs (10 atoms, 256 k-points, 1,350-point k-mesh for the density of states): 33 s each on 16 vCPUs (AMD EPYC).", "Of these, the runs added for the analysis of the shells (methods run: r²SCAN) used 8.8 vCPU-minutes.", "Of these, the runs added for the analysis of the Fermi level (methods run: r²SCAN) used 8.8 vCPU-minutes.", "A calculation may also rest on runs that weren't added for it."]}}